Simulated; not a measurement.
{"formula": "MoPt", "space_group": "Pmma", "property": "electron–phonon coupling and superconductivity", "method": {"name": "Harmonic phonons and their coupling to the electrons by linear response in PBEsol, with spin–orbit coupling, and then the isotropic Eliashberg equations, with an assumed μ* of 0.13, the conventional value (arXiv:cond-mat/9604124), which we take at the phonons' root mean square energy", "program": "dft", "known_error": "In our tests on 11 heavy superconductors it gave 0.4 to 3.4 times the measured transition temperatures, and typically 0.8 times."}, "notes": ["The mesh of phonons stands for a supercell 13 Å wide. The electrons' smearing of 0.4 eV, with which the phonons were calculated, can hide a weak charge-density wave. For the sums over the Fermi surface, the phonons and their coupling were interpolated onto a much denser mesh.", "Our own script gets the gap at 0 K, which is Δ and not 2Δ, from the isotropic transition by Mitrović's fit, the coherence length from that gap, and the penetration depth from λ and the plasma energy, as means over directions for a crystal without defects.", "It's in PBEsol since we don't run r²SCAN's linear response with spin–orbit coupling."], "caution": "Some of these results are doubtful; see the notes after them.", "values": {"electron_phonon_coupling_lambda": 0.49, "lambda_by_the_element_that_moves": {"Mo": 0.23, "Pt": 0.26}, "three_lowest_branches_share_of_lambda_percent": 25, "most_strongly_coupled_share_of_the_zone_that_gives_half_of_lambda_percent": 44, "superconducting_temperature_K": 1.4, "superconducting_temperature_at_other_mu_star_K": {"0.10": 2.4, "0.16": 0.67}, "superconducting_temperature_anisotropic_K": 1.6, "superconducting_temperature_by_mcmillans_formula_K": 1.5, "superconducting_temperature_by_allen_and_dynes_formula_K": 1.5, "superconducting_gap_meV": 0.21, "gap_spread_percent": 51, "london_penetration_depth_nm": 50, "coherence_length_nm": 260, "sommerfeld_coefficient_with_phonon_enhancement_mJ_per_K2_per_mol_of_formula_units": 6.3, "states_of_both_spins_at_fermi_level_per_eV_per_atom": 0.9, "plasma_energy_eV": 4.9, "root_mean_square_fermi_speed_1e6_m_per_s": 0.39, "coupling_weighted_logarithmic_mean_phonon_energy_meV": 20, "coupling_weighted_root_mean_square_phonon_energy_meV": 21, "lambda_times_mean_square_phonon_energy_meV2": 220, "phonon_energy_below_which_half_of_lambda_lies_meV": 20, "highest_phonon_energy_meV": 31}, "structure": {"cell": {"a": 4.476, "b": 2.729, "c": 4.952}, "sites": [["Mo", "2e", 0.25, 0, 0.1623], ["Pt", "2f", 0.25, 0.5, 0.6632]], "relaxed_in": "r²SCAN", "starting_structure": "a calculated one from the Materials Project"}, "ground_state": {"method": "r²SCAN", "program": "dft", "energy_above_hull_meV_per_atom": 0, "magnetic_order": "none"}, "notes_on_the_results": {"notes": ["The values aren't for the structure given, but for the one to which it relaxes again in PBEsol without spin–orbit coupling, where its volume is 1.6% smaller.", "The density of states is averaged over much less than 0.1 eV, and a mean over that range differs from it.", "The anisotropic transition temperature is from equations that let the gap vary over the Fermi surface, and follow the density of states away from the Fermi level. At a quarter of that temperature, the middle 90% of the states at the Fermi level have gaps of 0.18 to 0.30 meV, a spread of 51% of their mean.", "With an eighth of the points on the mesh for the Fermi surface, λ comes out 2% lower, and the transition 0.1 K lower. The full mesh's density of states is within 3% of the converged one. The phonons' own mesh wasn't refined. The phonons were calculated directly at none of the wavevectors that would double the primitive cell, so an instability there could be missed.", "The Fermi level lies on a narrow peak, where the density of states is 27% above its mean over about 0.2 eV either way. The smeared phonons don't feel that peak, and scattering would wash it out, so λ may be too high."]}, "run_times": {"this_property": ["PBEsol single point (4 atoms, 144 k-points): 3 s on 4 vCPUs (AMD EPYC).", "PBEsol relaxation (4 atoms, 600 k-points, 6 steps): 12 s on 4 vCPUs (AMD EPYC).", "PBEsol relaxation (4 atoms, 3,520 k-points, 5 steps): 11 s on 16 vCPUs (AMD EPYC).", "PBEsol+SOC DFPT electron–phonon coupling with its ground state, Boltzmann resistivity and Eliashberg equations (4 atoms, 360 k-points, 45-point q-mesh, 9,720-point fine k- and q-mesh): 19 min on 60 vCPUs (AMD EPYC).", "Together these used 19 vCPU-hours."]}}